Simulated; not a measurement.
{"formula": "La2CrPt3As4", "space_group": "P-4m2", "property": "magnetic ground state among collinear orders", "method": {"name": "r²SCAN", "program": "dft", "known_error": "On metals of V to Ni other than oxides and halides in our tests, it told rightly whether a magnet has a net moment or is an antiferromagnet in 82 of 96, made strong magnets' net moments 14% too large on average, and gave moments to 13 of 22 that have no magnetic order. Its competing phases and elements may have used any of our builds. Put on one zero, their energies agreed within 0.13 meV per atom in nine of ten, but about one magnetic run in fifty ended in another state."}, "notes": ["The moments are spins alone, and a site's is that within a sphere whose radius is about 0.4 of its atom's shortest bond.", "A label such as Pt1 counts that element's sites, in the structure's order.", "The values with spin–orbit coupling rest on a further run, with no atom moved and the spins started along c. All the others leave it out.", "r²SCAN puts the magnetic metals Cr, Fe and Co too low in energy beside many of their compounds, so one that has been made can seem unstable, most of all where that element is among its competing phases.", "Plain r²SCAN's moments in the antiferromagnetic metals that we tested were about right where the measured ones are large, but 1 to 2 μB too high where those are about 2 μB or less. Plain r²SCAN also gives moments, small or large, to many metals that have no magnetic order."], "caution": "Some of these results are doubtful; see the notes after them.", "structure": {"cell": {"a": 4.458, "c": 10.004}, "sites": [["La", "2g", 0, 0.5, 0.2547], ["Cr", "1a", 0, 0, 0], ["Pt", "1b", 0.5, 0.5, 0], ["Pt", "2g", 0, 0.5, 0.6158], ["As", "1c", 0.5, 0.5, 0.5], ["As", "1d", 0, 0, 0.5], ["As", "2g", 0, 0.5, 0.8676]], "relaxed_in": "r²SCAN", "starting_structure": "a calculated one from the Alexandria database"}, "values": {"magnetic_order": "antiferromagnetic", "kind_of_order_is_decided_in_this_method": false, "net_moment_μB_per_formula_unit": 0.0, "site_moments_μB": {"La": [0.07, -0.07], "Cr": [3.5, -3.5], "Pt1": [0.04, -0.04], "As3": [0.08, -0.08]}, "with_spin_orbit": {"sizes_of_spin_moments_μB": {"Cr": 3.5}}, "without_it_on_the_same_k_points": {"sizes_of_spin_moments_μB": {"Cr": 3.5}}, "list_of_orders": [{"order": "the ground state's order (spins opposed in none of the Cr–Cr pairs at 4.46 Å and all at 10.00 Å)", "energy_meV_per_magnetic_atom": -7.2}, {"order": "spins opposed in none of the Cr–Cr pairs at 4.46 Å and half at 10.00 Å", "energy_meV_per_magnetic_atom": -5.4}, {"order": "parallel spins", "energy_meV_per_magnetic_atom": 0}, {"order": "spins opposed in 1/4 of the Cr–Cr pairs at 4.46 Å and all at 10.00 Å", "energy_meV_per_magnetic_atom": 22}, {"order": "spins opposed in all of the Cr–Cr pairs at 4.46 Å and none at 10.00 Å", "energy_meV_per_magnetic_atom": 142}]}, "ground_state": {"method": "r²SCAN", "program": "dft", "energy_above_hull_meV_per_atom": 103}, "notes_on_the_results": {"notes": ["By their coarse meshes of k-points, the list's energies can be several meV off.", "The magnetic order is undecided, since the lowest states are too close to rank with confidence. One of them has a net moment of 4.0 μB per formula unit, and the values are for another. Spins are parallel out to 9.97 Å, and opposed in all of the Cr–Cr pairs at 10.00 Å and in all at 10.95 Å. The spins form alternating (001) layers, 10.0 Å apart.", "This is the lowest state found from eight collinear starts. The list's distances and energies, per Cr, are from rougher runs with fewer k-points, on the structure relaxed from parallel spins. With the full k-points, and relaxed only where that promised a gain, this state lies 0.7 meV per Cr below parallel spins. Relaxing this order promised next to no gain, so its structure is the one to which the parallel start relaxed. The list leaves out further states, from +59 up."]}}